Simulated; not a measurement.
{"formula": "Li3Pm3ZrSe8", "space_group": "R-3m", "property": "relaxed structure and formation energy", "method": {"name": "r²SCAN+rVV10", "program": "our DFT code"}, "notes": ["A learned potential took the relaxation's first steps, and DFT finished it. No distortion of lower symmetry was looked for, except any that an order of spins or orbitals brings, so the crystal may be unstable against one.", "The hull is built from a list of measured and predicted phases of these elements, in the same method. Most of those were relaxed by a learned potential and then loosely by DFT, which in a few left the potential's cell as it was.", "The density takes Pm's mass number as 145.", "A label such as Se1 counts that element's sites, in the structure's order.", "Our list of phases has no other structure of this formula, so none was compared.", "Pm is calculated as trivalent, with its 4f electrons held in the core, so their moment and levels are left out. Its PAW file is pslibrary's, regenerated with an added f projector that was set by agreement with VASP.", "Holding 4f in the core leaves false steps in formation energy from one lanthanide to the next. The energy above the hull mostly cancels these steps. A frozen 4f shell overstates the lanthanides' contraction. In our r²SCAN tests against measured cells, insulators' volumes were typically 2% too large with Pr or Nd and 1 to 2% too small with Dy to Tm, against 0.5% too large with Y, La or Lu.", "Promethium has no stable isotope, so this crystal is radioactive.", "The gap in r²SCAN+rVV10 is typically 20 to 30% too narrow, by our tests."], "structure": {"cell": {"a": 8.206, "c": 19.248}, "sites": [["Li", "9d", 0.5, 0, 0.5], ["Pm", "9e", 0.5, 0, 0], ["Zr", "3a", 0, 0, 0], ["Se", "6c", 0, 0, 0.2463], ["Se", "18h", 0.1556, 0.8444, 0.0827]], "relaxed_in": "r²SCAN+rVV10", "before_relaxation": {"source": "a calculated one from the Alexandria database", "space_group": "R-3m", "cell": {"a": 8.26, "c": 19.493}, "sites": [["Li", "9d", 0.5, 0, 0.5], ["Pm", "9e", 0.5, 0, 0], ["Zr", "3a", 0, 0, 0], ["Se", "6c", 0, 0, 0.2466], ["Se", "18h", 0.1556, 0.8444, 0.0822]]}}, "values": {"formation_energy_eV_per_atom": -1.851, "energy_above_hull_meV_per_atom": 23, "band_gap_eV": 1.34, "gap_is_direct": true, "least_direct_gap_eV": 1.34, "density_g_per_cm3": 5.23, "volume_Å3_per_atom": 24.94, "magnetic_order_without_4f_moments": "none", "dimensions_of_bonding": 3, "is_polar": false, "nearest_neighbours_Å": {"Zr–Se": 2.72, "Li–Se": 2.81, "Pm–Se": 2.9}, "neighbours": {"Li": "6 Se (4 at 2.81 and 2 at 2.82 Å) [LiSe₆ octahedron, angles 86 to 94°]", "Pm": "6 Se (2 at 2.90 and 4 at 2.92 Å) [PmSe₆ octahedron, angles 83 to 97°]", "Zr": "6 Se at 2.72 Å [ZrSe₆ octahedron]", "Se1": "3 Li at 2.82 Å and 3 Pm at 2.90 Å", "Se2": "1 Zr at 2.72 Å, 2 Li at 2.81 Å and 2 Pm at 2.92 Å"}, "shortest_distances_of_other_pairs_Å": {"Li–Pm": 3.99, "Li–Zr": 3.99}, "lowest_mixture_of_other_formulas": [{"formula": "Li2ZrSe3", "space_group": "C2/m", "share_of_atoms": 0.4, "formation_energy_eV_per_atom": -1.54, "structure_is_by_analogy": true}, {"formula": "Pm2Se3", "space_group": "Pnma", "share_of_atoms": 0.333, "formation_energy_eV_per_atom": -2.23, "structure_is_from": "the Materials Project"}, {"formula": "LiPmSe2", "space_group": "R-3m", "share_of_atoms": 0.267, "formation_energy_eV_per_atom": -1.93, "structure_is_by_analogy": true}], "energy_above_that_mixture_meV_per_atom": 23}, "notes_on_the_results": {"notes": ["Through its 6 Se, Li shares edges with 4 Li, 4 Pm and 2 Zr, and corners with 6 Pm. Through its 6 Se, Pm shares edges with 4 Li, 4 Pm and 2 Zr, and corners with 6 Li. Through its 6 Se, Zr shares edges with 6 Li and 6 Pm.", "The formation energy is relative to bcc Li, double hcp Pm, ω-Zr (lower in r²SCAN+rVV10 than its usual form) and trigonal Se.", "No moments survive from a start with parallel spins.", "The band gap is direct, at Γ."], "on_the_method": {"known_error": "On compounds with a large volume per atom in our tests, it missed measured formation enthalpies by 0.06 eV per atom and volumes by 1.7% on average. Its competing phases and elements may have used any of our builds. Put on one zero, their energies agreed within 0.13 meV per atom in nine of ten, but about one magnetic run in fifty ended in another state."}}, "run_times": {"relaxation_and_ground_state": ["The learned potential PET-OMat, first guess at the structure, which DFT may not use (15 atoms): 13 s on 4 vCPUs (AMD EPYC).", "Our DFT code, r²SCAN+rVV10 single point, 2 runs (15 atoms): 15 s (3×3×3 k-mesh, spin-polarised) and 28 s (5×5×5 k-mesh) on 4 vCPUs (Intel Xeon).", "Our DFT code, r²SCAN+rVV10 relaxation (15 atoms, 3×3×3 k-mesh, 5 steps): 25 s on 4 vCPUs (Intel Xeon).", "Our DFT code, r²SCAN+rVV10 single point with band energies (15 atoms, 3×3×3 k-mesh, bands at 42 k-points): 14 s on 16 vCPUs (Intel Xeon).", "Our DFT code, r²SCAN+rVV10 single point with band energies (15 atoms, 3×3×3 k-mesh, bands at 3 k-points): 11 s on 4 vCPUs (Intel Xeon).", "Together these used 9.9 vCPU-minutes."]}}